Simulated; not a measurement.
{"subject": "Diffusion of one Co adatom on one layer of pseudomorphic Al on Cu(111)", "series": ["Adatoms on one layer of pseudomorphic Al on Cu(111), in which the adatom changes", "Co adatoms on Cu(111), with a pseudomorphic cap beneath them, in which the cap changes"], "substrate": "The cell has Al₁₆Cu₄₈ and one adatom, in 10.07 × 10.07 Å at 60°, and is 21.7 Å high. It was cut from the fcc crystal (a = 3.561 Å in r²SCAN+rVV10), with close-packed rows along x, and its lowest 32 atoms are held. The added element's arrangement is a chosen model, begun on the sites that continue the metal's own stacking, and wasn't compared with others, such as mixed, clustered or misfitted ones. The clean slab was relaxed in each semilocal method, also from one random shake, which found nothing lower by over 0.02 eV. No other reconstruction was tried, whatever the real face does.", "method": {"r²SCAN+rVV10": "Plane-wave PAW in the DFT code, with a cutoff of 510 eV (the middle of a smooth one), 3 × 3 k-points centred on Γ, Gaussian smearing of 0.15 eV extrapolated to zero, and a dipole correction. Spin is collinear, with a free moment. Each site and saddle is converged to 0.03 eV/Å on DFT's own forces, and each saddle's DFT curvature along its path is negative or nearly zero, unless a doubt says otherwise. Forces had an SCF tolerance of 1e-6 eV an atom, which is looser than the default. Each energy had the default, and the program's search for lower electronic states.", "PBEsol": "Converged in the same way at its own lattice constant (+0.1%), with a cutoff of 420 eV. Its points began at r²SCAN+rVV10's, and it had no search of its own for other sites or paths.", "RPBE": "Converged in the same way at its own lattice constant (+3.2%), with a cutoff of 420 eV. Its points began at r²SCAN+rVV10's, and it had no search of its own for other sites or paths.", "search": "The learned potential PET-OMat-S v1.0.0 and then PET-MAD-S v1.6.0, corrected to this case's 51 r²SCAN+rVV10 points, proposed the structures. From 6 unlike places it found 0 sites and traced 0 paths between sites. Exchange with the surface's atoms isn't covered. Every energy here is DFT's, but which sites a saddle joins, and the stability of each point in other directions, rest on that corrected potential.", "left_out": "The energies have no zero-point or thermal part, and no spin–orbit coupling. The cell is neutral, and the surface has no defects but those named."}, "known_errors": ["No measurement on a strained, capped, alloyed or partly covered metal was compared. Against 87 measured barriers on flat faces, mostly of metals, r²SCAN+rVV10's median error is 26% (0.08 eV), more often too high than too low, which misses our mark of 20%. Between cases that share an adatom or a substrate and differ by over 0.1 eV, it has the right order in 169 of 186 pairs, with a mean error of 47% of the mean difference. The measurements have errors too, and those of different laboratories sometimes differ severalfold. On the 67 that all three have, the median errors are 25% in r²SCAN+rVV10, 26% in PBEsol and 19% in RPBE.", "Against 26 measured adsorption energies of metal atoms, nearly all on metals, r²SCAN+rVV10's median error is 26% (0.53 eV; always guessing the measured median gives 15%), and it binds too strongly in 21. That misses our mark of 10%.", "A harder search from other starts, begun on another potential, was made for 24 random cases of this sort. It changed none of 31 barriers by over 0.03 eV, and 2 more had a value in only one of the searches. Rearranged structures are only met by chance, and it met one over 0.1 eV below the usual search's lowest in 1 of those cases. In one its lowest site was 1.6 eV (20%) higher.", "In 15 random cases on flat metals, two more layers with a finer k-mesh and more vacuum changed barriers by a mean of 0.01 eV (2% of their mean size) and at most 0.03 eV, and adsorption energies by a mean of 0.04 eV (1% or less of their mean size) and at most 0.14 eV. In 1 case the larger cell gave no barrier. In one more the two cells' lowest sites were unlike structures, 2.8 eV apart.", "In 11 random cases on flat metals, a wider cell changed barriers by a mean of 0.01 eV (3% of their mean size) and at most 0.07 eV, and adsorption energies by a mean of 0.04 eV (1% of their mean size) and at most 0.11 eV. In one more the two cells' lowest sites were unlike structures, 1.1 eV apart."], "meanings": "An adsorption energy is from the clean slab and the free atom, and is negative where the atom binds. A barrier for hopping is the highest saddle on the lowest route that was found from the adatom's lowest site to a copy of it, less that site's energy. A structure counts as rearranged, and not as a site, if an atom of the slab has left its place, or if the adatom lies over 2 Å below where it would touch the slab from above (by covalent radii).", "energies_eV": {"adsorption energy in the rearranged structure": {"r²SCAN+rVV10": -5.769, "PBEsol": -7.174, "RPBE": -4.622}}, "not_found": ["r²SCAN+rVV10 has no barrier for hopping in the easiest direction, as the starts that were followed sank or reacted on the learned potential. That is no proof that DFT has no site on the surface."], "agreement_between_methods": ["They agree on the sign of each energy that more than one of them gives."], "sites_and_saddles_in_r²SCAN+rVV10": {"rearranged structure": {"nearest_neighbours_A": "1 Al at 2.27, 1 Al at 2.42, 1 Al at 2.44, 1 Al at 2.47, 1 Al at 2.48, 1 Al at 2.51, 1 Al at 2.52", "height_over_the_clean_slab's_outermost_atom_A": 1.19, "most_displaced_atom_of_the_slab": "Al, by 1.88 Å, with its neighbours 1 Co at 2.47, 1 Al at 2.66, 1 Al at 2.69, 1 Al at 2.71, 1 Al at 2.80 Å", "adatom's_Hirshfeld_moment_muB": 0.0, "change_in_the_work_function_eV": 0.3, "atoms_around_the_adatom_A": "Co 0.00 0.00 0.00; Al -1.34 0.69 -1.70; Al 2.38 0.06 0.44; Al 1.14 1.73 -1.28; Al -2.37 -0.08 0.68; Al -1.01 2.23 0.42; Al 1.27 -1.90 -1.03; Al -1.22 -1.92 -1.09; Cu 1.25 -0.60 -3.28; Cu -1.25 -0.75 -3.49; Cu 0.01 1.57 -3.47"}}, "clean_surface": {"work_function_eV": {"r²SCAN+rVV10": 4.05, "PBEsol": 4.02, "RPBE": 3.93}}, "free_atom": {"moment_muB": {"r²SCAN+rVV10": 3.0, "PBEsol": 3.0, "RPBE": 3.0}}, "run_times": ["r²SCAN+rVV10 relaxation of a bulk metal in the DFT code (1 atoms): 8 s on 8 vCPUs (AMD EPYC).", "r²SCAN+rVV10 relaxation of a clean slab (64 atoms): 311 s on 16 vCPUs (AMD EPYC).", "search for sites and paths on the learned potential PET-OMat-S v1.0.0 (65 atoms): 441 s on 8 vCPUs (AMD EPYC).", "r²SCAN+rVV10 single points that steer the search in the DFT code, 5 runs (65 atoms): 252 to 487 s each on 16 vCPUs (AMD EPYC, Intel Xeon, Intel Xeon 6975P-C).", "search for sites and paths on the learned potential PET-MAD-S v1.6.0, corrected to the DFT points so far, 6 runs (65 atoms): 58 to 1,109 s each on 8 vCPUs (AMD EPYC, Intel Xeon).", "r²SCAN+rVV10 points that settle a minimum, and its search for lower states, in the DFT code, 5 runs (65 atoms): 333 to 1,366 s each on 16 vCPUs (AMD EPYC, Intel Xeon, Intel Xeon 6975P-C, Intel Xeon Platinum 8488C).", "r²SCAN+rVV10 points that settle a saddle, and its search for lower states, in the DFT code, 4 runs (65 atoms): 936 to 8,545 s each on 16 vCPUs (AMD EPYC, Intel Xeon).", "r²SCAN+rVV10 single point of a clean slab, with the search for lower states, in the DFT code (64 atoms): 614 s on 16 vCPUs (Intel Xeon).", "r²SCAN+rVV10 states of a free atom in the DFT code (1 atoms): 152 s on 8 vCPUs (AMD EPYC).", "PBEsol relaxation of a bulk metal in the DFT code (1 atoms): 7 s on 8 vCPUs (AMD EPYC).", "PBEsol relaxation of a clean slab, 2 runs (64 atoms): 12 to 119 s each on 16 vCPUs (AMD EPYC).", "PBEsol single point of a clean slab, with the search for lower states, in the DFT code (64 atoms): 145 s on 16 vCPUs (AMD EPYC).", "PBEsol states of a free atom in the DFT code (1 atoms): 26 s on 8 vCPUs (AMD EPYC).", "PBEsol points that settle a minimum, and its search for lower states, in the DFT code (65 atoms): 212 s on 16 vCPUs (AMD EPYC).", "RPBE relaxation of a bulk metal in the DFT code (1 atoms): 6 s on 8 vCPUs (AMD EPYC).", "RPBE relaxation of a clean slab, 2 runs (64 atoms): 14 to 132 s each on 16 vCPUs (AMD EPYC).", "RPBE single point of a clean slab, with the search for lower states, in the DFT code (64 atoms): 143 s on 16 vCPUs (AMD EPYC).", "RPBE states of a free atom in the DFT code (1 atoms): 30 s on 8 vCPUs (AMD EPYC).", "RPBE points that settle a minimum, and its search for lower states, in the DFT code (65 atoms): 278 s on 16 vCPUs (AMD EPYC)."]}